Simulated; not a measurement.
{"series": "Splitting the dimer of Ga(NEt2)Z2, in the gas", "what_changes": "the ligand Z", "about": "These values are gathered from the members' own records, and the series may have further members that aren't given here. A pair of members is compared in the methods that have both. The methods disagree on it if two put it in opposite orders, each by more than any stated margin, and it's otherwise too close to tell if one is within that margin. Signs are counted likewise. A percentage is null where the mean size is within the margin. Agreement between methods doesn't show that they're right.", "quantities": [{"quantity": "the reaction's enthalpy at 298 K, in kJ/mol", "methods_and_checks": ["Single points, in Gaussian bases, on PBE0-D3(BJ) structures, with shared vibrational and spin–orbit terms. CCSD(T) is in a triple-zeta basis, with MP2's correction to quadruple zeta. A member may never have been made. The check that follows covers only the members that are marked as within it. On 20 measured enthalpies of splitting dimers (halides of Li, Na, K, Al, Ga, In, Sn and Fe, and Al2Me6), ωB97M-V is off by a mean of 5 kJ/mol (3.1%), and passes the marks that were set beforehand."], "members": [{"member": "GaH2(NEt2) (Z = H)", "note": "The dimer is bridged by 2 NEt2.", "ωB97M-V": 196.1, "PBE0-D3(BJ)": 189.8, "r²SCAN-D4": 191.7, "ωB97M(2)": 197.6, "CCSD(T)": 200.6}, {"member": "GaMe2(NEt2) (Z = Me)", "note": "The dimer is bridged by 2 NEt2.", "ωB97M-V": 192.4, "PBE0-D3(BJ)": 181.8, "r²SCAN-D4": 183.6, "ωB97M(2)": 192.1}, {"member": "GaCl2(NEt2) (Z = Cl)", "note": "The dimer is bridged by 2 NEt2.", "ωB97M-V": 245.8, "PBE0-D3(BJ)": 236.8, "r²SCAN-D4": 236.8, "ωB97M(2)": 247.9, "CCSD(T)": 249.4}], "agreement": {"margin": 4.0, "all methods": {"on_each_member's_sign": {"agree": 3, "disagree": 0}, "on_each_pair's_order": {"agree": 2, "disagree": 0, "too_close_to_tell": 1}}, "PBE0-D3(BJ) against ωB97M-V": {"on_each_member's_sign": {"agree": 3, "disagree": 0}, "on_each_pair's_order": {"agree": 2, "disagree": 0, "too_close_to_tell": 1}, "mean_difference": -8.63, "mean_absolute_difference_as_percent_of_the_mean_size": 4.1, "mean_absolute_difference_in_changes_between_members_as_percent_of_their_mean_size": 8.1}, "r²SCAN-D4 against ωB97M-V": {"on_each_member's_sign": {"agree": 3, "disagree": 0}, "on_each_pair's_order": {"agree": 2, "disagree": 0, "too_close_to_tell": 1}, "mean_difference": -7.4, "mean_absolute_difference_as_percent_of_the_mean_size": 3.5, "mean_absolute_difference_in_changes_between_members_as_percent_of_their_mean_size": 8.6}, "ωB97M(2) against ωB97M-V": {"on_each_member's_sign": {"agree": 3, "disagree": 0}, "on_each_pair's_order": {"agree": 2, "disagree": 0, "too_close_to_tell": 1}, "mean_difference": 1.1, "mean_absolute_difference_as_percent_of_the_mean_size": 0.6, "mean_absolute_difference_in_changes_between_members_as_percent_of_their_mean_size": 4.5}, "CCSD(T) against ωB97M-V": {"on_each_member's_sign": {"agree": 2, "disagree": 0}, "on_each_pair's_order": {"agree": 1, "disagree": 0}, "mean_difference": 4.05, "mean_absolute_difference_as_percent_of_the_mean_size": 1.8, "mean_absolute_difference_in_changes_between_members_as_percent_of_their_mean_size": 1.8}}}]}